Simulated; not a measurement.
{"formula": "VO(AsO4)", "space_group": "Pna2_1", "property": "effective masses", "method": {"name": "r²SCAN without spin–orbit coupling or phonons, as the bare bands' conductivity masses, averaged over each edge's carriers at 300 K", "program": "The DFT code and BoltzTraP2 26.3.1"}, "notes": ["A carrier's mass is the harmonic mean over directions.", "The distance to the next band is the least at one k-point, among the states within 0.1 eV of the edge.", "Coordinates of k are in the reciprocal axes of the conventional cell.", "The remaining notes are on the crystal's structure and ground state.", "The crystal lies 66 meV per atom above another structure of this formula, one built by analogy with a form of VPO₅, in space group Cc.", "In our tests on thirteen oxides of pentavalent V, the gap in r²SCAN was from 13% narrower than the measured one to 30% wider, and more often wider."], "caution": "Some of these results are doubtful; see the notes after them.", "values": {"electron_mass_mₑ": 5.2, "electron_masses_by_direction_mₑ": {"along a": 3.3, "along b": 5.6, "along c": 9.9}, "electron_density_of_states_mass_mₑ": 8.3, "effective_density_of_conduction_states_at_300_K_per_cm3": 5.9e+20, "conduction_bottom_at": "Γ", "distance_to_the_next_conduction_band_eV": 0.0, "hole_mass_mₑ": 11, "hole_masses_by_direction_mₑ": {"along c": 8.7, "along a": 12, "along b": 13}, "hole_density_of_states_mass_mₑ": 15, "effective_density_of_valence_states_at_300_K_per_cm3": 1.5e+21, "valence_top_at": "near k = (0, 0.33, 0)", "distance_to_the_next_valence_band_eV": 0.0}, "structure": {"cell": {"a": 11.107, "b": 6.471, "c": 5.259}, "sites": [["V", "4a", 0.0592, 0.1643, 0], ["As", "4a", 0.154, 0.4704, 0.4456], ["O", "4a", 0.0147, 0.0412, 0.2507], ["O", "4a", 0.0925, 0.7066, 0.4628], ["O", "4a", 0.102, 0.3, 0.6485], ["O", "4a", 0.1315, 0.3852, 0.138], ["O", "4a", 0.1962, 1.0016, 0.962]], "relaxed_in": "r²SCAN", "starting_structure": "a calculated one from the Alexandria database"}, "ground_state": {"method": "r²SCAN", "program": "dft", "energy_above_hull_meV_per_atom": 66, "magnetic_order": "none"}, "notes_on_the_results": {"notes": ["The remaining notes are on the crystal's structure and ground state.", "Another structure of this formula, a measured one (COD 2229493) in space group P2_1/c, lies 59 meV per atom below the crystal."], "on_the_method": {"known_error": "We have no test on bands as narrow as its electrons' and holes', whose masses depend strongly on the functional, and whose real carriers often hop as small polarons."}}, "run_times": {"this_property": ["r²SCAN single point with band energies, 5 runs (28 atoms, 24 k-points): from 14 s (bands at 36 k-points) to 2.1 min (bands at 320 k-points) on 16 vCPUs, summing to 5.6 min.", "r²SCAN single point with band energies (28 atoms, 24 k-points, bands at 1 k-point): 21 s on 4 vCPUs (Intel Xeon).", "BoltzTraP2, band interpolation and Boltzmann transport (28 atoms, 14 bands, 463 irreducible k-points): 6 s on 4 vCPUs (Intel Xeon).", "Together these used 91 vCPU-minutes."]}}